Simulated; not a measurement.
{"formula": "CsKCd2BiSb", "space_group": "P3m1", "property": "relaxed structure and formation energy", "method": {"name": "r²SCAN+rVV10", "program": "dft"}, "notes": ["A learned potential took the relaxation's first steps, and DFT finished it. No distortion of lower symmetry was looked for, except any that an order of spins or orbitals brings, so the crystal may be unstable against one.", "The values with spin–orbit coupling rest on a further run, with no atom moved. All the others leave it out.", "The hull is built from a list of measured and predicted phases of these elements, in the same method. Most of those were relaxed by a learned potential and then loosely by DFT, which in a few left the potential's cell as it was.", "Without spin–orbit coupling, which lowers free atoms of Tl, Pb, Bi and Po, the cohesive energy is too high.", "A label such as Cd1 counts that element's sites, in the structure's order.", "Our list of phases has no other structure of this formula, so none was compared.", "Its two gaps alone don't show whether spin–orbit coupling has inverted the bands."], "caution": "Some of these results are doubtful; see the notes after them.", "structure": {"cell": {"a": 4.899, "c": 10.833}, "sites": [["Cs", "1a", 0, 0, 0], ["K", "1a", 0, 0, 0.4946], ["Cd", "1b", "1/3", "2/3", 0.2743], ["Cd", "1c", "2/3", "1/3", 0.7122], ["Bi", "1b", "1/3", "2/3", 0.7346], ["Sb", "1c", "2/3", "1/3", 0.2664]], "relaxed_in": "r²SCAN+rVV10", "before_relaxation": {"source": "a calculated one from the Open Quantum Materials Database", "space_group": "P3m1", "cell": {"a": 4.952, "c": 11.158}, "sites": [["Cs", "1a", 0, 0, 0], ["K", "1a", 0, 0, 0.4912], ["Cd", "1b", "1/3", "2/3", 0.2741], ["Cd", "1c", "2/3", "1/3", 0.7073], ["Bi", "1b", "1/3", "2/3", 0.7375], ["Sb", "1c", "2/3", "1/3", 0.2584]]}}, "values": {"formation_energy_eV_per_atom": -0.451, "energy_above_hull_meV_per_atom": 33, "cohesive_energy_eV_per_atom": 2.07, "band_gap_eV": 0.0, "states_at_fermi_level_per_eV_per_atom": 0.011, "unenhanced_sommerfeld_coefficient_mJ_per_K2_per_mol_of_atoms": 0.03, "density_g_per_cm3": 5.37, "volume_Å3_per_atom": 37.53, "magnetic_order": "none", "formation_energy_with_spin_orbit_eV_per_atom": -0.451, "band_gap_with_spin_orbit_eV": 0.17, "dimensions_of_bonding": 3, "is_polar": true, "nearest_neighbours_Å": {"Cd–Sb": 2.83, "Cd–Bi": 2.84, "K–Cd": 3.68, "Cs–Bi": 4.03}, "neighbours": {"Cs": "3 Bi at 4.03 Å, 3 Sb at 4.04 Å, 6 Cd (3 at 4.10 and 3 at 4.21 Å) and 6 Cs at 4.90 Å", "K": "6 Cd (3 at 3.68 and 3 at 3.70 Å), 3 Sb at 3.76 Å and 3 Bi at 3.84 Å", "Cd1": "3 Sb at 2.83 Å, 3 K at 3.70 Å and 3 Cs at 4.10 Å", "Cd2": "3 Bi at 2.84 Å, 3 K at 3.68 Å and 3 Cs at 4.21 Å", "Bi": "3 Cd at 2.84 Å, 3 K at 3.84 Å and 3 Cs at 4.03 Å", "Sb": "3 Cd at 2.83 Å, 3 K at 3.76 Å and 3 Cs at 4.04 Å"}, "lowest_mixture_of_other_formulas": [{"formula": "CsCdBi", "space_group": "P4/nmm", "share_of_atoms": 0.5, "formation_energy_eV_per_atom": -0.449, "structure_is_from": "OQMD"}, {"formula": "KCdSb", "space_group": "Pnma", "share_of_atoms": 0.5, "formation_energy_eV_per_atom": -0.52, "structure_is_by_analogy": true}], "energy_above_that_mixture_meV_per_atom": 33}, "notes_on_the_results": {"notes": ["The states at the Fermi level are averaged over about 0.1 eV. The mesh of k-points doesn't resolve so few, so they and the Sommerfeld coefficient are only rough.", "The formation energy is relative to bcc Cs, bcc K, hcp Cd, rhombohedral Bi and rhombohedral Sb.", "No lower state came from starting with parallel spins.", "It has no gap, as the valence and conduction bands overlap, by at least 0.03 eV.", "Its bands, in r²SCAN+rVV10, touch or overlap only slightly, and that functional can close a real gap."], "on_the_method": {"known_error": "On compounds with a large volume per atom in our tests, it missed measured formation enthalpies by 0.06 eV per atom and volumes by 1.7% on average. Its competing phases and elements may have used any of our builds. Put on one zero, their energies agreed within 0.13 meV per atom in nine of ten, but about one magnetic run in fifty ended in another state."}}, "run_times": {"relaxation_and_ground_state": ["The learned potential PET-MAD, first guess at the structure, which DFT may not use (6 atoms): 14 s on 4 vCPUs (AMD EPYC).", "r²SCAN+rVV10 single point, 4 runs (6 atoms): from 14 s (196 k-points, spin-polarised, light settings) to 15 s (75 k-points, spin-polarised) on 4 vCPUs (Intel Xeon), summing to 57 s.", "r²SCAN+rVV10 relaxation, 2 runs (6 atoms): 16 s (243 k-points, 6 steps) and 16 s (500 k-points, 4 steps) on 16 vCPUs (Intel Xeon).", "r²SCAN+rVV10 single point with band energies, 2 runs (6 atoms, 243 k-points): 14 s (bands at 139 k-points) and 23 s (bands at 414 k-points) on 16 vCPUs (Intel Xeon).", "r²SCAN+rVV10 single point with band energies (6 atoms, 243 k-points, bands at 7 k-points): 13 s on 4 vCPUs (Intel Xeon).", "r²SCAN+rVV10 single point with density of states (6 atoms, 108 k-points, 864-point k-mesh for the density of states): 16 s on 4 vCPUs (Intel Xeon).", "r²SCAN+rVV10+SOC single point with density of states (6 atoms, 108 k-points, 864-point k-mesh for the density of states): 43 s on 16 vCPUs (Intel Xeon).", "r²SCAN+rVV10+SOC single point with band energies, 2 runs (6 atoms, 108 k-points): 9 s (bands at 8 k-points) and 13 s (with a search for the band edges over many further k-points) on 16 vCPUs (Intel Xeon).", "Together these used 42 vCPU-minutes."]}}